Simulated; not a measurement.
{"formula": "Nd2O2Te", "space_group": "I4/mmm", "property": "quasiparticle band gap", "method": {"name": "G₀W₀ from r²SCAN, without phonons or spin–orbit coupling, but for the values that name the coupling", "program": "our DFT code", "known_error": "In our tests on six semiconductors with 4f electrons in the core, G₀W₀ from r²SCAN missed the measured optical gap by up to 0.5 eV, either way."}, "notes": ["The 4f electrons of Nd are held in the core, so this is the gap between the other bands, and any 4f level inside it is missed. There is no harder PAW file with that core, so every run has the usual one for Nd.", "Spin–orbit coupling on Te can narrow the gap by tenths of an eV or more where its p or d states form a band edge, above all a degenerate one.", "Excitons absorb light below this gap: by some tens of meV in a covalent semiconductor, by up to several tenths of an eV in an oxide, and by 1 to 4 eV where molecular ions or separate groups, such as NO₂⁻ or VO₄³⁻, hold them.", "Our DFT code gives the quasiparticle levels, and our own scripts extrapolate them in plane waves and k-points and interpolate them onto a denser mesh of k-points.", "Coordinates of k are in the reciprocal axes of the conventional cell.", "The remaining notes are on the crystal's structure and ground state.", "Nd is calculated as trivalent, with its 4f electrons held in the core, so their moment and levels are left out. Its PAW file is pslibrary's, regenerated with an added f projector that was set by agreement with VASP.", "The ground state's values with spin–orbit coupling are our DFT code's without it, plus the changes that VASP finds in r²SCAN, since our DFT code can't add it with our PAW files that hold 4f electrons in the core."], "caution": "Some of these results are doubtful; see the notes after them.", "structure": {"cell": {"a": 4.061, "c": 12.943}, "sites": [["Nd", "4e", 0, 0, 0.34], ["O", "4d", 0, 0.5, 0.25], ["Te", "2a", 0, 0, 0]], "relaxed_in": "r²SCAN", "starting_structure": "a measured one from the Crystallography Open Database"}, "values": {"band_gap_eV": 2.97, "gap_type": "indirect", "valence_top_at": "near k = (0.38, 0, 0)", "conduction_bottom_at": "zone-boundary point k = (0.5, 0.5, 0)", "least_direct_gap_eV": 3.66, "least_direct_gap_at": "zone-boundary point k = (0, 0, 1)", "numerical_error_eV": 0.06, "quasiparticle_weight_at_valence_top": 0.8, "quasiparticle_weight_at_conduction_bottom": 0.8, "gap_between_the_same_states_in_r²SCAN_eV": 1.97, "gap_between_the_same_states_with_bare_exchange_eV": 7.8, "band_gap_with_spin_orbit_eV": 2.87, "least_direct_gap_with_spin_orbit_eV": 3.39}, "ground_state": {"method": "r²SCAN", "program": "our DFT code", "energy_above_hull_meV_per_atom": 0, "band_gap_eV": 1.97, "band_gap_with_spin_orbit_eV": 1.87, "magnetic_order_without_4f_moments": "none"}, "notes_on_the_results": {"notes": ["On 75 k-points, with the screening and the empty bands cut off at 100 eV, G₀W₀'s gap is an unconverged 2.78 eV. Extrapolating the mesh, from 32 and 75 points, changes that by +0.01 eV. Extrapolating the basis, by runs with harder PAW files and cutoffs of up to 260 eV on a coarser mesh, and by a remainder that is fitted to higher cutoffs in small cells, changes it by +0.18 eV. An edge lies between the mesh's points, where the correction is interpolated. The numerical error is about ±0.06 eV, mostly from the basis.", "The gap with spin–orbit coupling is G₀W₀'s, less the 0.10 eV that the coupling takes from the gap in VASP's r²SCAN on this structure. That is only an estimate, and may be too wide, since VASP's band edges weren't searched for. The least direct gap with it is estimated in the same way. The coupling can't be added in our DFT code, since our PAW files with 4f electrons in the core are only scalar-relativistic.", "The remaining notes are on the crystal's structure and ground state.", "The ground state's band edges weren't searched for again with spin–orbit coupling, so its gap with that may be too wide."]}, "run_times": {"this_property": ["Our DFT code, G₀W₀@r²SCAN quasiparticle energies with their ground state, 6 runs (5 atoms): from 10 s (16 k-points, 267 bands, 100 eV screening cutoff) to 73 s (16 k-points, 1,041 bands, 260 eV screening cutoff) on 4 vCPUs (Intel Xeon), summing to 2.8 min.", "Our DFT code, r²SCAN single point with band energies (5 atoms, 100 k-points, bands at 10 k-points): 6 s on 4 vCPUs (Intel Xeon).", "Together these used 12 vCPU-minutes."]}}